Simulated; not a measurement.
{"formula": "Rb2KNpO5", "space_group": "Immm", "property": "Bader charges", "method": {"name": "r²SCAN, with Bader's analysis of the density", "program": "our DFT code", "known_error": "In our tests on over 100 crystals, our DFT code's and VASP's mean charges of an element differed by 0.01 e in the median, and by about 0.3 e at most, in perchlorates, where our DFT code's match a calculation with all the electrons."}, "notes": ["Sites are numbered by element in the order of the structure's list, and are given only where an element's atoms differ by 0.05 e or more.", "A Bader charge is not an oxidation state: in a salt it's usually smaller, and in an alloy it also counts how the atoms share the space.", "Our own script averages the atoms' charges, and gives any maximum of the density on a bond between two like atoms of a non-metal or metalloid to those atoms.", "The values leave out spin–orbit coupling.", "The remaining notes are on the crystal's structure and ground state.", "Where empty 5f levels set the gap, that in r²SCAN can be far narrower than a hybrid functional's, and we haven't tested it against measurement.", "With spin–orbit coupling a gap in r²SCAN is usually too narrow, so it needn't be nearer the real one than the gap without."], "values": {"mean_charges_e": {"Rb": 0.85, "K": 0.88, "Np": 2.89, "O": -1.1}, "charges_of_unlike_sites_e": {"O1": -1.16, "O2": -1.08}, "mean_basin_volumes_Å3": {"Rb": 26.1, "K": 21.6, "Np": 13.1, "O": 16.9}}, "structure": {"cell": {"a": 4.324, "b": 6.222, "c": 13.013}, "sites": [["Rb", "4i", 0, 0, 0.276], ["K", "2b", 0, 0.5, 0.5], ["Np", "2d", 0.5, 0, 0.5], ["O", "2c", 0.5, 0.5, 0], ["O", "8l", 0, 0.2803, 0.1066]], "relaxed_in": "r²SCAN", "starting_structure": "a calculated one from the Alexandria database"}, "ground_state": {"method": "r²SCAN", "program": "our DFT code", "energy_above_hull_meV_per_atom": 14, "magnetic_order": "none"}, "notes_on_the_results": {"notes": ["The basins leave out 2% of the cell, where the density is under 0.001 electrons per bohr³."]}, "run_times": {"this_property": ["Our DFT code, r²SCAN single point with Bader charges (9 atoms, 240 k-points): 24 s on 4 vCPUs (Intel Xeon)."]}}